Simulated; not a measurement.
{"formula": "TiRhPdAu", "space_group": "Pmmm", "property": "Bader charges", "method": {"name": "r²SCAN, with Bader's analysis of the density", "program": "our DFT code", "known_error": "In our tests on over 100 crystals, our DFT code's and VASP's mean charges of an element differed by 0.01 e in the median, and by about 0.3 e at most, in perchlorates, where our DFT code's match a calculation with all the electrons."}, "notes": ["A Bader charge is not an oxidation state: in a salt it's usually smaller, and in an alloy it also counts how the atoms share the space.", "Our own script averages the atoms' charges, and gives any maximum of the density on a bond between two like atoms of a non-metal or metalloid to those atoms.", "Electrons between the atoms, as in an electride, count as an atom's unless the density has a maximum there.", "The values leave out spin–orbit coupling."], "values": {"mean_charges_e": {"Ti": 1.59, "Rh": -0.5, "Pd": -0.42, "Au": -0.68}, "mean_basin_volumes_Å3": {"Ti": 9.5, "Rh": 16.6, "Pd": 15.9, "Au": 18.2}}, "structure": {"cell": {"a": 3.756, "b": 3.906, "c": 4.109}, "sites": [["Ti", "1a", 0, 0, 0], ["Rh", "1f", 0.5, 0.5, 0], ["Pd", "1d", 0.5, 0, 0.5], ["Au", "1g", 0, 0.5, 0.5]], "relaxed_in": "r²SCAN", "starting_structure": "a calculated one from the Alexandria database"}, "ground_state": {"method": "r²SCAN", "program": "our DFT code", "energy_above_hull_meV_per_atom": 9, "magnetic_order": "none"}, "run_times": {"this_property": ["Our DFT code, r²SCAN single point with Bader charges (4 atoms, 3,432 k-points): 36 s on 4 vCPUs (AMD EPYC)."]}}